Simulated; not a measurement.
{"material": "P-3m1 Ti₂O(01-11) on Fm-3m Al(100)", "family": "joints between two conductors", "design": {"substrate": "Al", "film": "Ti2O", "fit": 1}, "method": "One abrupt interface between two stoichiometric slabs in vacuum, at 0 K, with the film strained to the substrate. Indices are on the axes of each space group's standard setting. Each crystal was relaxed beforehand in r²SCAN+rVV10 in VASP. The learned potential PET-MAD ranked its faces and endings, and with D3 chose the arrangement, and but for magnetic metals and some other magnets set the film's thinning and inner displacements and each slab's far face, which DFT holds as they are. r²SCAN+rVV10 in our DFT code (PAW, 480 eV, dipole correction) relaxed up to 6 Å on each side of the interface, and the same atoms of each slab alone, for up to three pairs of endings. The values are those of the pair with the highest work of separation less the cost of its two cuts, which is the potential's less what the bare slabs gain in DFT.", "check_against_measurements": {"summary": "The works were compared with published values for 30 pairs. The 6 pairs of solid elements, whose values rest on estimated surface energies, were 0.27 J/m² off (root mean square), but the 24 of a metal on a carbide, nitride or boride, mostly measured as liquid drops and then raised by 28% (the median by which the solid metals' calculated surface energies exceed their liquids' measured surface tensions), were 1.3 J/m² too high on average, and their differences hardly beat predicting none (1.15 against 1.26 J/m²). The work functions of 41 faces, nearly all of elements, were 0.31 eV off, and 0.11 eV too low on average. Works between other compounds, and the distance, are unchecked. About a fifth of the library was added after this comparison: most of its magnets, ordered alloys and semimetals, every crystal of over 24 atoms, and those with Pr, Nd or a noble gas.", "properties": {"work of separation": {"bar": "missed, with an error in a change of 1.18 J/m², against a bar of 0.45 and 1.44 for predicting no change", "least_change_taken_as_resolved": "1.45 J/m²"}, "contact potential": {"bar": "missed, with an error in a change of 0.41 eV, against a bar of 0.30 and 0.82 for predicting no change", "least_change_taken_as_resolved": "0.45 eV"}}}, "warnings": ["Nothing tests how far the two crystals would react in time, or whether this interface could be grown. Other faces, endings or oxygen contents can give very different values."], "substrate": {"formula": "Al", "space_group": "Fm-3m", "lattice_lengths_A": [3.978, 3.978, 3.978], "face": "(100)", "cells_in_the_ending": 1, "outer_planes_before_relaxing": "Al, Al at 2.0 Å", "bare_work_function_eV": 4.31}, "film": {"formula": "Ti2O", "space_group": "P-3m1", "lattice_lengths_A": [2.948, 2.948, 4.814], "face": "(01-11)", "cells_in_the_ending": 1, "outer_planes_before_relaxing": "Ti₂O, Ti₂O at 2.4 Å", "on_the_relaxed_bare_face": "each element's outermost atom lies at a depth of 0.0 Å for O and 0.1 Å for Ti", "note": "The lattice lengths are the unstrained crystal's, and the bare levels the strained film's.", "bare_work_function_eV": 3.6}, "fit": "4 cells of Ti₂O(01-11) on 8 of Al(100), with [1-213] along [011], in 63.3 Å² and 120 atoms; the film is strained by +0.4% and −1.9% in the plane and +0.5% along its normal", "values": {"work_of_separation_J_per_m2": 2.65, "shortest_distance_across_A": 2.52, "contact_potential_eV": -0.7}, "standard_errors": {}, "definitions": {"work_of_separation_J_per_m2": "The energy to part the interface into two relaxed slabs, with the film still strained.", "shortest_distance_across_A": "The shortest distance between an atom of the substrate and one of the film.", "contact_potential_eV": "The film's work function less the substrate's, on the bare faces that join."}, "search": ["the learned potential PET-MAD, with D3's dispersion, relaxed 32 placings, and has a work of separation of 2.87 J/m² for this one", "Ti₂O ends, before relaxing and in one cell of its face, in Ti₂O, Ti₂O at 2.4 Å"], "other_endings": [], "bonding": "shortest distance across 2.52 Å (O–Al, the film's atom first); contacts within 1.17 times their covalent radii and 0.7 Å of both atoms' shortest: Ti–Al 36.3 per nm² at 2.68–3.28 Å", "structure": {"cell_A": [[-5.625, 0.0, 0.0], [-2.813, -11.251, 0.0], [0.0, 0.0, 38.4]], "symbols": "Al Al Al Al Al Al Al Al Al Al Al Al Al Al Al Al Al Al Al Al Al Al Al Al Al Al Al Al Al Al Al Al Al Al Al Al Al Al Al Al Al Al Al Al Al Al Al Al Ti O Ti Ti O Ti Ti O Ti Ti O Ti Ti O Ti Ti O Ti Ti O Ti Ti O Ti Ti O Ti Ti O Ti Ti O Ti Ti O Ti Ti O Ti Ti O Ti Ti O Ti Ti O Ti Ti O Ti Ti O Ti Ti O Ti Ti O Ti Ti O Ti Ti O Ti Ti O Ti Ti O Ti", "substrate_atoms": 48, "positions_from_the_learned_potential_A": [[-4.22, -7.04, 7.26], [-5.63, -8.44, 9.29], [-4.22, -7.03, 11.3], [-5.63, -8.44, 13.31], [-4.21, -7.02, 15.25], [-5.77, -8.55, 17.33], [-4.22, -4.22, 7.26], [-5.63, -5.63, 9.29], [-4.22, -4.22, 11.3], [-5.61, -5.6, 13.29], [-4.13, -4.21, 15.32], [-5.41, -5.74, 17.3], [-4.22, -1.41, 7.26], [-5.63, -2.81, 9.29], [-4.22, -1.41, 11.3], [-5.61, -2.8, 13.3], [-4.24, -1.41, 15.32], [-5.56, -2.86, 17.33], [-7.03, -7.04, 7.26], [-2.82, -8.44, 9.29], [-7.03, -7.03, 11.3], [-2.81, -8.45, 13.31], [-7.0, -7.02, 15.29], [-2.88, -8.35, 17.17], [-1.41, -4.22, 7.26], [-2.82, -5.63, 9.29], [-1.41, -4.22, 11.3], [-2.8, -5.63, 13.31], [-1.31, -4.2, 15.29], [-2.56, -5.5, 17.31], [-1.41, -1.41, 7.26], [-2.82, -2.81, 9.29], [-1.41, -1.41, 11.3], [-2.81, -2.82, 13.32], [-1.43, -1.41, 15.31], [-2.74, -2.75, 17.38], [-4.22, -9.85, 7.26], [-2.82, -0.0, 9.29], [-4.22, -9.84, 11.3], [-2.83, -0.01, 13.32], [-4.3, -9.85, 15.32], [-2.98, -0.03, 17.42], [-7.03, -9.85, 7.26], [-0.0, -0.0, 9.29], [-7.03, -9.84, 11.3], [-0.02, -0.01, 13.3], [-7.09, -9.87, 15.3], [-0.17, -0.02, 17.31], [-2.16, -1.97, 31.04], [-6.05, -3.03, 31.14], [-4.24, -4.06, 30.8], [-6.23, -3.08, 28.89], [-4.4, -4.1, 28.73], [-3.29, -2.33, 28.61], [-4.74, -4.2, 26.62], [-3.6, -2.4, 26.5], [-1.75, -3.44, 26.37], [-3.93, -2.47, 24.36], [-2.09, -3.5, 24.21], [-0.97, -1.72, 24.12], [-2.4, -3.58, 22.04], [-1.27, -1.8, 21.93], [-5.06, -2.82, 21.9], [-1.5, -1.79, 19.64], [-0.36, -0.07, 19.9], [-3.7, -4.02, 19.55], [-1.46, -4.79, 31.04], [-5.35, -5.84, 31.14], [-3.53, -6.87, 30.8], [-5.53, -5.89, 28.89], [-3.7, -6.92, 28.73], [-2.59, -5.14, 28.61], [-4.03, -7.01, 26.62], [-2.89, -5.22, 26.5], [-6.68, -6.25, 26.37], [-3.22, -5.29, 24.36], [-7.01, -6.31, 24.23], [-5.89, -4.52, 24.12], [-1.69, -6.38, 22.1], [-6.21, -4.6, 21.94], [-4.36, -5.62, 21.93], [-6.52, -4.67, 19.64], [-5.39, -2.92, 19.91], [-2.91, -6.79, 19.64], [-6.38, -7.6, 31.04], [-4.65, -8.65, 31.14], [-2.83, -9.68, 30.8], [-4.82, -8.71, 28.89], [-2.99, -9.73, 28.73], [-7.51, -7.95, 28.61], [-3.33, -9.82, 26.62], [-2.19, -8.03, 26.5], [-5.97, -9.06, 26.37], [-2.52, -8.1, 24.36], [-6.31, -9.13, 24.23], [-5.19, -7.34, 24.13], [-6.59, -9.22, 22.09], [-5.49, -7.43, 21.97], [-3.62, -8.46, 21.91], [-5.74, -7.47, 19.84], [-4.68, -5.74, 19.94], [-7.69, -9.59, 19.5], [-5.68, -10.41, 31.04], [-1.13, -0.22, 31.14], [-4.94, -1.24, 30.8], [-1.31, -0.27, 28.89], [-5.1, -1.29, 28.73], [-6.81, -10.76, 28.61], [-5.44, -1.39, 26.62], [-7.11, -10.84, 26.5], [-2.46, -0.62, 26.37], [-7.44, -10.91, 24.36], [-2.79, -0.69, 24.22], [-4.48, -10.16, 24.12], [-3.08, -0.78, 22.06], [-4.77, -10.24, 21.95], [-0.11, -0.01, 21.89], [-4.94, -10.25, 19.77], [-3.89, -8.52, 19.92], [-4.29, -1.2, 19.52]], "relaxed_positions_A": [[-4.22, -7.04, 7.26], [-5.63, -8.44, 9.29], [-4.22, -7.03, 11.3], [-5.63, -8.44, 13.31], [-4.22, -7.0, 15.27], [-5.76, -8.53, 17.38], [-4.22, -4.22, 7.26], [-5.63, -5.63, 9.29], [-4.22, -4.22, 11.3], [-5.62, -5.61, 13.29], [-4.15, -4.21, 15.37], [-5.39, -5.77, 17.4], [-4.22, -1.41, 7.26], [-5.63, -2.81, 9.29], [-4.22, -1.41, 11.3], [-5.62, -2.8, 13.29], [-4.24, -1.4, 15.37], [-5.58, -2.89, 17.42], [-7.03, -7.04, 7.26], [-2.82, -8.44, 9.29], [-7.03, -7.03, 11.3], [-2.81, -8.45, 13.3], [-7.0, -7.01, 15.32], [-2.89, -8.33, 17.21], [-1.41, -4.22, 7.26], [-2.82, -5.63, 9.29], [-1.41, -4.22, 11.3], [-2.8, -5.62, 13.31], [-1.32, -4.2, 15.32], [-2.54, -5.47, 17.35], [-1.41, -1.41, 7.26], [-2.82, -2.81, 9.29], [-1.41, -1.41, 11.3], [-2.82, -2.82, 13.32], [-1.42, -1.4, 15.34], [-2.75, -2.7, 17.41], [-4.22, -9.85, 7.26], [-2.82, -0.0, 9.29], [-4.22, -9.84, 11.3], [-2.82, -0.01, 13.32], [-4.29, -9.84, 15.34], [-3.01, 0.01, 17.45], [-7.03, -9.85, 7.26], [-0.0, -0.0, 9.29], [-7.03, -9.84, 11.3], [-0.01, -0.01, 13.29], [-7.09, -9.85, 15.34], [-0.2, -0.01, 17.36], [-2.16, -1.97, 31.07], [-6.05, -3.03, 31.17], [-4.24, -4.06, 30.83], [-6.23, -3.08, 28.91], [-4.4, -4.1, 28.75], [-3.29, -2.32, 28.64], [-4.74, -4.2, 26.65], [-3.6, -2.4, 26.52], [-1.76, -3.44, 26.39], [-3.93, -2.47, 24.39], [-2.09, -3.51, 24.24], [-0.96, -1.72, 24.14], [-2.41, -3.59, 22.07], [-1.28, -1.81, 21.96], [-5.05, -2.83, 21.92], [-1.52, -1.83, 19.74], [-0.38, -0.09, 19.92], [-3.66, -4.02, 19.57], [-1.46, -4.79, 31.07], [-5.35, -5.84, 31.17], [-3.53, -6.87, 30.83], [-5.53, -5.89, 28.91], [-3.7, -6.92, 28.75], [-2.59, -5.14, 28.64], [-4.03, -7.01, 26.65], [-2.9, -5.22, 26.52], [-6.68, -6.25, 26.39], [-3.22, -5.28, 24.39], [-7.01, -6.32, 24.25], [-5.88, -4.53, 24.14], [-1.7, -6.4, 22.11], [-6.21, -4.62, 21.97], [-4.34, -5.64, 21.94], [-6.51, -4.68, 19.74], [-5.38, -2.93, 19.93], [-2.89, -6.81, 19.65], [-6.38, -7.6, 31.07], [-4.65, -8.65, 31.17], [-2.83, -9.68, 30.83], [-4.83, -8.71, 28.91], [-3.0, -9.73, 28.75], [-7.51, -7.95, 28.64], [-3.33, -9.82, 26.65], [-2.19, -8.03, 26.52], [-5.97, -9.06, 26.39], [-2.52, -8.1, 24.39], [-6.3, -9.13, 24.25], [-5.18, -7.35, 24.15], [-6.61, -9.22, 22.11], [-5.48, -7.43, 22.0], [-3.62, -8.47, 21.93], [-5.74, -7.48, 19.87], [-4.66, -5.74, 19.96], [-7.72, -9.61, 19.55], [-5.68, -10.41, 31.07], [-1.13, -0.22, 31.17], [-4.94, -1.24, 30.83], [-1.31, -0.27, 28.91], [-5.1, -1.29, 28.75], [-6.81, -10.76, 28.64], [-5.44, -1.39, 26.65], [-7.11, -10.84, 26.52], [-2.46, -0.62, 26.39], [-7.44, -10.91, 24.39], [-2.79, -0.7, 24.24], [-4.47, -10.17, 24.14], [-3.1, -0.78, 22.08], [-4.77, -10.25, 21.98], [-0.1, -0.02, 21.91], [-4.98, -10.27, 19.83], [-3.9, -8.54, 19.94], [-4.29, -1.2, 19.55]], "largest_force_eV_per_A": 0.024}, "run_times": ["structure search with the learned potential PET-MAD and D3 (120 atoms): 162 s on 16 vCPUs (AMD EPYC).", "r²SCAN+rVV10 relaxation of a slab in our DFT code, 3 runs (48 to 120 atoms): 34 to 239 s each on 16 vCPUs (AMD EPYC, Intel Xeon).", "r²SCAN+rVV10 single point of a slab in our DFT code, 3 runs (48 to 120 atoms): 22 to 386 s each on 16 vCPUs (AMD EPYC, Intel Xeon)."]}